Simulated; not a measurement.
{"formula": "AgIn2AsSe2", "space_group": "I-4m2", "property": "surface energy and work function", "of": {"face": "(1 0 3)", "terminations": ["half a plane of AsSe2, with AgIn2 at 0.87 Å beneath it as cut", "half a plane of AsSe2, with AgIn2 at 2.62 Å beneath it as cut"]}, "method": {"name": "r²SCAN+rVV10 on a slab", "program": "dft", "known_error": "In our r²SCAN tests, work functions were 0.2 eV too low on average and up to 0.7 (37 faces of 16 crystals), and five elements' mean surface energies within 21% of measurement; compounds' are untested."}, "notes": ["The surface stress is rough: in our test on one face of a metal, it went from 0.8 to 1.9 N/m with the mesh and the thickness.", "The cut leaves half of one plane on each side, and a face that ends in a whole plane can have very different values.", "The cut breaks 6.3 Ag–Se (2.63 Å), 4.2 In–As (2.62 Å) and 2.1 In–Se (2.62 Å) bonds per nm², for the two new faces together.", "The slab's two sides differ, so its energy and stress are their means, and any pair of numbers is in the order of the terminations.", "The slab is bare and stoichiometric. A learned potential (PET-OMat) chose its cut and starting positions, from which r²SCAN+rVV10 relaxed it, with its middle held. A reconstruction may have been missed, and no other thickness was tried.", "The remaining notes are on the crystal's structure and ground state.", "r²SCAN+rVV10 puts Cu's and Ag's filled d levels too high, so such a compound's gap is typically 0.6 to 1.1 eV too narrow, and can close."], "caution": "Some of these results are doubtful; see the notes after them.", "values": {"mean_surface_energy_J_per_m2": 0.75, "work_function_eV": [4.63, 4.92], "mean_tensile_surface_stress_averaged_over_directions_N_per_m": 0.4, "outer_atoms_move_out_from_slab_middle_A": [{"As": 0.32, "Se": 0.41}, {"Se": {"least": -0.64, "greatest": -0.21}, "As": 0.1}]}, "structure": {"cell": {"a": 4.247, "c": 18.492}, "sites": [["Ag", "2a", 0, 0, 0], ["In", "4e", 0, 0, 0.3327], ["As", "2c", 0, 0.5, 0.25], ["Se", "4f", 0, 0.5, 0.5841]], "relaxed_in": "r²SCAN+rVV10", "starting_structure": "a calculated one, made by putting other elements into a structure from the Materials Project or the Crystallography Open Database and relaxing it with the learned potential PET-OMat", "slab": {"atoms": 48, "thickness_A": 14.0, "surface_cell": {"a": 4.25, "b": 22.46, "gamma": 90.0}}}, "ground_state": {"method": "r²SCAN+rVV10", "program": "dft", "energy_above_hull_meV_per_atom": 15, "magnetic_order": "none"}, "notes_on_the_results": {"notes": ["Relaxing forms new As–Se bonds of 2.53 Å.", "It moves Se atoms by up to 2.1 Å, so the values are of a face that has rearranged, and may no longer end as it was cut."]}, "run_times": {"this_property": ["The learned potential PET-OMat, first guess at the structure, which DFT may not use (6 atoms): 9 s on 4 vCPUs (Intel Xeon).", "The learned potential PET-OMat, screening and relaxations of candidate slabs, 3 runs (at most 112 atoms): from 53 s (1 face) to 2.4 min (13 faces) on 16 vCPUs, summing to 4.5 min.", "r²SCAN+rVV10 relaxation in a fixed cell (24 atoms, 36 k-points, cell with vacuum, 4 steps): 22 s on 16 vCPUs (AMD EPYC).", "r²SCAN+rVV10 single point (24 atoms, 81 k-points, cell with vacuum): 2.4 min on 4 vCPUs (Intel Xeon Platinum 8488C).", "r²SCAN+rVV10 single point (12 atoms, 648 k-points): 30 s on 16 vCPUs (AMD EPYC).", "r²SCAN+rVV10 single point with band energies (24 atoms, 81 k-points, bands at 10 k-points, cell with vacuum): 44 s on 16 vCPUs (AMD EPYC).", "r²SCAN+rVV10 relaxation in a fixed cell, 3 runs (cell with vacuum, 6 steps): from 85 s (24 atoms, 36 k-points) to 3.1 min (48 atoms, 18 k-points) on 16 vCPUs (AMD EPYC), summing to 6.3 min.", "r²SCAN+rVV10 single point, 4 runs: from 50 s (12 atoms, 741 k-points) to 2.0 min (48 atoms, 39 k-points, cell with vacuum) on 16 vCPUs (AMD EPYC), summing to 5.9 min.", "r²SCAN+rVV10 single point (6 atoms, 1,248 k-points): 2.5 min on 4 vCPUs (AMD EPYC).", "Together these used 5.2 vCPU-hours.", "These runs were for 4 cuts of its faces together."]}}